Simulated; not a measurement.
{"property": "core-level binding energies and their shifts (XPS)", "surface": "bare TiN(100)", "species": "GaMe3 (trimethylgallium), adsorbed whole. Its Ga is bonded to 1 N of the surface; 1 of its C is bonded to 1 Ti of the surface.", "structure_from": "r²SCAN+rVV10 in our DFT code relaxed it, after a search with a learned potential. It's the lowest structure found in which the adsorbate stays whole, and its reactions, which may lead lower, weren't searched for. In that functional it lies at -1.57 eV from the clean slab and the free adsorbate.", "series": ["Core levels after adsorption of compounds of Ga on bare TiN(100), changing the ligands", "Core levels after adsorption of the compounds MMe3 on bare TiN(100), changing the central atom M", "Core levels after adsorption of GaMe3 on the bare (100) faces of cubic nitrides and carbides, changing the compound", "Core levels after adsorption of GaMe3 on the metals, nitrides and oxides that meet in selective deposition, changing the surface"], "slab": "The slab was cut from the bulk crystal, with 4 atomic layers. The lowest 2 are held at the bulk's places. Here its cell has 52 Ti, 52 N, Ga, 3 C and 9 H in all, on 1.16 nm², which makes 0.86 of the added species per nm².", "definition": "A binding energy is the energy that takes one electron out of that atom's core shell, with the other electrons relaxed and the nuclei held, as in the main line of an X-ray photoelectron spectrum (XPS). It counts from the Fermi level. For a shift from a gas, the clean face's work function is added. A shift is this line less the other, so that a positive one is a higher binding energy. Its initial-state part is the change in the depth of the shell's Kohn–Sham level without a hole, and its final-state part is the rest, which is negative where the hole is better screened. Satellites, multiplets and vibrations are left out.", "method": "Plane-wave PAW DFT in VASP 6.6.1, in r²SCAN, RPBE and PBEsol, all on that one structure, with a cutoff of 450 eV, real-space projectors, Gaussian smearing of 0.15 eV, a Γ-centred 3×3 mesh, and the Coulomb kernel cut off across the vacuum. The PAW files are Ti_sv, N_GW, Ga_d, C and H. Each energy is the difference of two self-consistent total energies, with and without the hole (ΔSCF). The hole is spherical and has no spin, and the rest of the core is frozen. The runs have no spin. The electron goes to the Fermi level. Our own classical correction, for a charge and its mirror image with the calculated dipole, takes out the repulsion of the hole's periodic images. Charges are Bader's, from critic2, and count the hole's own. They're only a rough guide to a shift, since a hole makes its atom's basin swell, and the border between two atoms of one element moves easily. So a species' gain of Bader electrons overstates what the hole draws from the slab, most of all where its atom is bonded to the surface. A bond here is a distance within about 0.4 Å of the sum of two covalent radii.", "scale": "The calculation gives only differences, so each functional is made to match one measured line of each element, which no shift depends on: Ga 2p3/2 at 1116.4 eV from the Fermi level in gallium (as given by the X-Ray Data Booklet); C 1s at 290.84 eV in CH4 gas (as given by Wang and Chong, 2025); Ti 2p3/2 at 453.8 eV from the Fermi level in titanium (as given by the X-Ray Data Booklet); N 1s at 405.52 eV in NH3 gas (as given by Jana and Herbert, 2023).", "known_errors": "Our lab check was on faces of metals, clean and with atoms or small molecules. r²SCAN missed 19 measured shifts of the substrate's own top atoms by 0.07 eV on average, or 20% of their mean size (RPBE by 0.06 eV and PBEsol by 0.06 eV), and by 0.1 at most, and had the right sign in 15 of the 15 of 0.2 eV or more. It missed 34 binding energies by 0.20 eV on average, or 0.05% (RPBE by 0.26 eV and PBEsol by 0.27 eV), and by 0.7 at most. In a change of those from one species or surface to another it missed by 0.29 eV, or 23% of the changes' mean size. That met our own marks. It had no case like this one, with such a species on this sort of substrate, so these values' errors may be larger. The scale of Ga and Ti is set in a metallic crystal, and carries over to other materials less well. On such scales r²SCAN's binding energies of gases were off from measurements by -0.1 to +0.1 eV for Sn, -1.2 to -0.3 eV for Ti, -1.1 to -0.3 eV for Cr, +0.3 to +0.4 eV for Fe and +0.2 to +0.9 eV for Co (at most 0.3%), and no other element was tested. A distance between such a line and another element's has that error too, and shifts between like compounds should be surer. On the molecules by which we chose the PAW files, r²SCAN's shifts differed on average from those of all-electron PySCF, whose whole core relaxes, by 0.04 eV for Ga (2%; 4 molecules; 0.29 eV in the final-state part alone), 0.05 eV for C (1%; 10 molecules; 0.03 eV in the final-state part alone), 0.09 eV for Ti (3%; 3 molecules; 0.10 eV in the final-state part alone) and 0.04 eV for N (1%; 8 molecules; 0.02 eV in the final-state part alone). In tests on Al, Cu or Ru, a line moved by 0.02 eV on average and 0.07 at most with the holes twice as far apart, at the same coverage (6 holes, in PBEsol); by 0.01 eV on average and 0.02 at most with a finer k-mesh (6 holes, in PBEsol); by 0.04 eV on average and 0.14 at most with a cutoff of 600 eV and exact projectors (6 holes, in r²SCAN). At the top of a tall species the holes' distance moved one by 0.11 eV. No thicker slab of a metal was tested. No shift of a surface species from a free molecule was checked against measurements, and such a one also has the error of the face's vacuum level. The lines are for this coverage, and include the field of the species in the other cells. In three PBEsol tests outside metals, a quarter of the coverage moved a line by 0.14 to 0.37 eV, or 14 to 27% of the species' change to the vacuum level. A line also depends on its structure: bonds 0.02 Å shorter moved one molecule's Hf 4f by 0.22 eV.", "substrate": {"about": "Its own lines are of a hole in a supercell of 128 atoms of the bulk crystal, at the slab's calculated lattice. The scales' crystals have lattices of their own, so even a pure metal's line can differ a little from the one that sets its scale.", "binding_energy_eV": {"Ti 2p3/2": {"r²SCAN": 454.73, "RPBE": 454.75, "PBEsol": 454.76}, "N 1s": {"r²SCAN": 397.22, "RPBE": 397.22, "PBEsol": 397.43}}, "clean_face's_work_function_eV": {"r²SCAN": 2.71, "RPBE": 2.63, "PBEsol": 2.91}, "work_function_with_the_species_in_r²SCAN_eV": 2.94}, "lines": [{"line": "Ga 2p3/2", "atom": "Ga1", "which_is": "Ga in GaMe3, bonded to 3 C, and to N of the surface", "atoms_like_it_with_itself": 1, "bond_lengths_ang": {"C": [1.99, 2.01, 2.02], "surface N": [2.07]}, "height_over_the_clean_face's_outermost_heavy_atom_ang": 2.1, "doubt": "With a hole in every cell the work function is under 2 eV, so the species probably draws too many electrons. In one such test, putting the holes twice as far apart cut those by 30%, and the line by 0.11 eV.", "binding_energy_eV": {"r²SCAN": 1117.47, "RPBE": 1117.32, "PBEsol": 1117.22}, "shifts": [{"from": "free GaMe3's Ga bonded to 3 C", "eV": {"r²SCAN": -2.98, "RPBE": -3.07, "PBEsol": -2.94}, "initial-state_part_in_r²SCAN_eV": -0.67, "final-state_part_in_r²SCAN_eV": -2.31}], "in_r²SCAN": {"bader_charge_without_and_with_the_hole_e": [1.28, 1.54], "species'_gain_of_bader_electrons_with_the_hole": 0.44, "correction_for_the_hole's_images_already_included_eV": -0.05}}, {"line": "C 1s", "atom": "C2", "which_is": "C in GaMe3, bonded to 3 H and Ga, and to Ti of the surface", "atoms_like_it_with_itself": 1, "bond_lengths_ang": {"H": [1.09, 1.1, 1.1], "Ga": [2.02], "surface Ti": [2.67]}, "height_over_the_clean_face's_outermost_heavy_atom_ang": 2.6, "doubt": "With a hole in every cell the work function is under 2 eV, so the species probably draws too many electrons. In one such test, putting the holes twice as far apart cut those by 30%, and the line by 0.11 eV.", "binding_energy_eV": {"r²SCAN": 284.61, "RPBE": 284.55, "PBEsol": 284.54}, "shifts": [{"from": "free GaMe3's C bonded to 3 H and Ga", "eV": {"r²SCAN": -2.26, "RPBE": -2.38, "PBEsol": -2.24}, "initial-state_part_in_r²SCAN_eV": -0.13, "final-state_part_in_r²SCAN_eV": -2.13}], "in_r²SCAN": {"bader_charge_without_and_with_the_hole_e": [-0.5, -1.28], "species'_gain_of_bader_electrons_with_the_hole": 0.39, "correction_for_the_hole's_images_already_included_eV": -0.05}}, {"line": "C 1s", "atom": "C3", "which_is": "C in GaMe3, bonded to 3 H and Ga", "atoms_like_it_with_itself": 2, "bond_lengths_ang": {"H": [1.09, 1.09, 1.1], "Ga": [1.99]}, "height_over_the_clean_face's_outermost_heavy_atom_ang": 2.9, "doubt": "With a hole in every cell the work function is under 2 eV, so the species probably draws too many electrons. In one such test, putting the holes twice as far apart cut those by 30%, and the line by 0.11 eV.", "binding_energy_eV": {"r²SCAN": 284.67, "RPBE": 284.6, "PBEsol": 284.57}, "shifts": [{"from": "free GaMe3's C bonded to 3 H and Ga", "eV": {"r²SCAN": -2.2, "RPBE": -2.33, "PBEsol": -2.2}, "initial-state_part_in_r²SCAN_eV": -0.17, "final-state_part_in_r²SCAN_eV": -2.03}], "in_r²SCAN": {"bader_charge_without_and_with_the_hole_e": [-0.41, -1.26], "species'_gain_of_bader_electrons_with_the_hole": 0.44, "range_of_the_like_atoms'_initial-state_shifts_from_this_one_eV": [0.0, 0.09], "correction_for_the_hole's_images_already_included_eV": -0.05}}, {"line": "Ti 2p3/2", "atom": "Ti4", "which_is": "surface Ti bonded to 5 N, and to C of the species", "atoms_like_it_with_itself": 1, "bond_lengths_ang": {"N": [2.05, 2.07, 2.13, 2.13, 2.18], "species C": [2.67]}, "height_over_the_clean_face's_outermost_heavy_atom_ang": -0.1, "binding_energy_eV": {"r²SCAN": 454.81, "RPBE": 454.81, "PBEsol": 454.82}, "shifts": [{"from": "the substrate's own line", "eV": {"r²SCAN": 0.08, "RPBE": 0.06, "PBEsol": 0.07}, "initial-state_part_in_r²SCAN_eV": 0.18, "final-state_part_in_r²SCAN_eV": -0.1}], "in_r²SCAN": {"bader_charge_without_and_with_the_hole_e": [1.82, 1.44], "correction_for_the_hole's_images_already_included_eV": 0.0}}, {"line": "N 1s", "atom": "N5", "which_is": "surface N bonded to 5 Ti, and to Ga of the species", "atoms_like_it_with_itself": 1, "bond_lengths_ang": {"Ti": [2.17, 2.17, 2.17, 2.17, 2.18], "species Ga": [2.07]}, "height_over_the_clean_face's_outermost_heavy_atom_ang": 0.0, "binding_energy_eV": {"r²SCAN": 397.18, "RPBE": 397.17, "PBEsol": 397.38}, "shifts": [{"from": "the substrate's own line", "eV": {"r²SCAN": -0.04, "RPBE": -0.05, "PBEsol": -0.05}, "initial-state_part_in_r²SCAN_eV": -0.04, "final-state_part_in_r²SCAN_eV": 0.0}], "in_r²SCAN": {"bader_charge_without_and_with_the_hole_e": [-1.8, -1.5], "correction_for_the_hole's_images_already_included_eV": 0.0}}], "agreement_of_the_functionals": {"shifts_whose_sign_they_agree_on": 3, "shifts_whose_sign_they_disagree_on": 0, "other_shifts_within_0.1_eV_of_zero_in_one_or_more": 2, "their_mean_span": "0.08 eV, or 6% of the shifts' mean size"}, "clean_face's_top_atoms'_binding_energies_in_r²SCAN_eV": ["N bonded to 5 Ti, 0.0 Å deep: 396.83", "Ti bonded to 5 N, 0.2 Å deep: 454.80", "N bonded to 6 Ti, 2.2 Å deep: 397.44", "Ti bonded to 6 N, 2.2 Å deep: 454.55"], "structure": {"about": "In Å, with z along the outward normal. The atoms with lines are numbered, and the rest of the species and the slab's nearest atoms follow.", "cell_ang": [[10.77, 0.0, 0.0], [0.0, 10.77, 0.0], [0.0, 0.0, 21.0]], "atoms": ["Ga1 0.00 0.00 0.00", "C2 -1.84 -0.69 0.47", "C3 1.35 -1.24 0.77", "Ti4 -1.86 -0.50 -2.20", "N5 0.27 -0.08 -2.05", "H -2.77 -0.51 -0.07", "H -1.99 -0.17 1.42", "H -1.78 -1.76 0.68", "H 1.16 -1.29 1.85", "H 2.39 -0.92 0.63", "H 1.28 -2.27 0.40", "C 0.20 1.93 0.54", "H 1.24 2.21 0.67", "H -0.30 2.75 0.01", "H -0.29 1.94 1.53", "N -1.81 -0.49 -4.24", "N -3.89 -0.91 -2.13", "N -2.23 1.59 -2.11", "N -1.39 -2.58 -2.12", "Ti 0.25 -0.07 -4.22", "Ti -0.14 2.04 -2.20", "Ti 0.70 -2.20 -2.24", "Ti 2.39 0.33 -2.26", "N -0.56 4.07 -2.11", "N 1.94 2.41 -2.13", "Ti -3.86 -0.91 -4.26", "N 2.76 -1.74 -2.13", "Ti -2.20 1.57 -4.24", "Ti -1.39 -2.55 -4.25", "Ti -3.46 -2.99 -2.26", "Ti -4.31 1.17 -2.26", "N -0.15 1.99 -4.24", "N 0.68 -2.15 -4.24", "N 2.33 0.33 -4.25", "N 1.10 -4.22 -2.10", "Ti -2.64 3.65 -2.26", "Ti 1.52 4.49 -2.26", "N -4.29 1.16 -4.25", "N -3.46 -2.98 -4.25"]}, "run_times": ["the ground state of a slab in VASP, in PBEsol and then RPBE and then r²SCAN (117 atoms): 2,364 s on 16 vCPUs (Intel Xeon).", "a core hole of a slab in VASP, in PBEsol and then RPBE and then r²SCAN, 5 runs (117 atoms): 2,304 to 4,547 s each on 16 vCPUs (AMD EPYC)."]}